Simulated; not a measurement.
{"formula": "In3Bi2", "space_group": "C2/c", "property": "optical response and colour of a metal", "method": {"name": "r²SCAN+rVV10", "program": "dft", "known_error": "In our tests on 21 metals, its reflectance near 633 nm missed the measured one by 4 percentage points in the median, but by 19 to 28 in copper, TiN and AuAl₂, and in an earlier test by 38 in VN."}, "notes": ["The spectrum is that of independent particles, without local fields or spin–orbit coupling. The free electrons' damping isn't calculated, but taken as 0.1 eV. The transitions between bands are smeared by 0.1 eV, and their lifetimes, which would smooth peaks and dips, are left out.", "A reflectance is a flat surface's at normal incidence, and the colour is that of its mirror reflection in daylight. They and ε are means over polarisations. The film is free-standing and has that mean ε, and the sunlight is AM1.5G. The sphere is far smaller than the wavelength, and a value for a range is a mean over photon energy.", "The lowest plasmon is taken as the first energy at which ε₁ rises through zero with an ε₂ under 2, or under 5 if that zero is sharp. The strongest peak of energy loss can lie far higher. Over 8 eV ε₁ often grazes zero, so the plasmon can be many eV wide, and another zero could have counted. Its energy hasn't been tested against measurement."], "structure": {"cell": {"a": 11.365, "b": 9.11, "c": 7.47, "beta": 127.55}, "sites": [["In", "4e", 0, 0.005, 0.25], ["In", "8f", 0.1682, 0.3983, 0.5064], ["Bi", "8f", 0.1097, 0.2841, 0.0637]], "relaxed_in": "r²SCAN+rVV10", "starting_structure": "a calculated one from the Alexandria database"}, "values": {"unscreened_plasma_energy_of_free_electrons_eV": 4.17, "least_unscreened_plasma_energy_over_polarisations_eV": 3.44, "polarisation_of_plasmon_and_onset": "in the direction in which the crystal conducts best", "lowest_plasmon_eV": 11.93, "interband_onset_eV": null, "reflectance_percent": {"450 nm": 69, "550 nm": 68, "633 nm": 69, "650 nm": 69}, "permittivity_at_633_nm": {"ε1": -13, "ε2": 32}, "interband_ε2": {"0.5 eV": 92, "0.75 eV": 59, "1 eV": 52, "1.25 eV": 47, "1.5 eV": 42, "2 eV": 31, "3 eV": 15, "5 eV": 4.0}, "plasmonic_quality_−ε1/ε2_at_633_nm": 0.41, "colour_CIELAB": {"L*": 86, "a*": 1, "b*": -1, "C*": 2}, "sunlight_absorbed_by_an_opaque_piece_percent": 31, "daylight_through_a_10_nm_film_percent": 14, "width_of_hyperbolic_range_eV": 0.0, "absorption_of_a_small_sphere_in_water_um2_per_um3": {"400 to 700 nm": 10, "700 to 1350 nm": 3.0}, "mean_interband_ε2_from_800_to_2500_nm": 55}, "ground_state": {"method": "r²SCAN+rVV10", "program": "dft", "energy_above_hull_meV_per_atom": 69, "magnetic_order": "none"}, "notes_on_the_results": {"notes": ["The free electrons' plasma energy is 4.17 eV (5.1 along b, 3.8 at 17° from c and 3.4 at 21° from a). The plasmon is given for light polarised in the direction in which the crystal conducts best. With the transitions between bands, the lowest plasmon lies at 11.93 eV, where that polarisation's ε₁ rises through zero and ε₂, with the free electrons' part, is 0.35.", "For light polarised in the direction in which the crystal conducts best, the ε₂ of the transitions between bands is already over 1 at 0.3 eV, the lowest energy that is looked at, so no onset is given. A clear window, in which it stays under 1 just above the plasmon, is looked for only where the plasmon lies under 5 eV.", "At 633 nm, depending on the polarisation, the reflectance runs from 67 to 74%, a contrast of 7 points.", "The absorption of a small sphere of it in water has no strong, clear peak between 0.5 and 5 eV, but rises to 98 μm² per μm³ by 5 eV. The sphere's plasmon needs ε₁ near −3.5 and a small ε₂.", "From 0.41 eV to 1.70 eV, ε₁ is negative for one polarisation and positive for another. But to count as hyperbolic it has to be larger in size than ε₂ in both, and no such range is 0.05 eV wide. Within that stretch it comes nearest at 0.96 eV, where ε is −20 + 70i along b and 14 + 50i perpendicular to the bc plane."]}, "run_times": {"this_property": ["r²SCAN+rVV10 single point with independent-particle optics (10 atoms, 6×6×6 k-mesh, 153 bands, k·p interpolation between the k-points): 70 s on 16 vCPUs (AMD EPYC)."]}}